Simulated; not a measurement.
{"formula": "CsSmCdSe3", "space_group": "Cmcm", "property": "the gap and the moments in a hybrid functional", "method": {"name": "a hybrid functional, starting from the crystal as relaxed in r²SCAN+rVV10", "program": "dft", "settings": {"hybrid": "B3LYP"}, "run_in": "B3LYP", "as_run": ["The DFT code calculated the crystal as relaxed in r²SCAN+rVV10, with no atom moved, in B3LYP, which has 20% exact exchange at every range, with parameters fitted to molecules."], "in_general": "Bands and any moments are made self-consistent in the hybrid from the ground state's magnetic order, with atoms held and without spin–orbit coupling. The less a crystal screens, the more exact exchange it needs. In our tests against 125 nonmagnetic solids' measured gaps, HSE06 was mostly nearer where PBE0 gave under 5 eV, which averaged 0.5 too wide. PBE0 was nearer above. Beyond 6.5 eV both fell short. The DFT code gives the levels and the moments, and our own scripts find the band edges among them.", "caveats": ["The 4f electrons of Sm are held in the core, so these bands lack their levels, some of which may really lie inside a gap.", "Our PAW files hold the 4f electrons of Sm in the core, as those of a trivalent ion, so its 4f moments and levels are left out unless a method treats that shell by name."]}, "notes": ["The DFT code calculated the crystal as relaxed in r²SCAN+rVV10, with no atom moved, in B3LYP, which has 20% exact exchange at every range, with parameters fitted to molecules.", "The 4f electrons of Sm are held in the core, so these bands lack their levels, some of which may really lie inside a gap."], "structure": {"cell": {"a": 4.306, "b": 15.795, "c": 11.225}, "sites": [["Cs", "4c", 0, 0.2572, 0.25], ["Sm", "4a", 0, 0, 0], ["Cd", "4c", 0, 0.5419, 0.25], ["Se", "4c", 0, 0.9399, 0.25], ["Se", "8f", 0, 0.3771, 0.5483]], "relaxed_in": "r²SCAN+rVV10", "starting_structure": "a measured one from the Crystallography Open Database"}, "values": {"band_gap_by_B3LYP_in_eV": 3.37}, "notes_on_the_results": {"notes": ["Band gap (B3LYP): 3.37 eV, direct, at Γ. r²SCAN+rVV10's own gap is 2.56 eV, and direct."]}, "run_times": {"this_calculation": ["B3LYP single point with band energies (12 atoms, 24 k-points, bands at 3 k-points): 79 s on 16 vCPUs (AMD EPYC)."]}}